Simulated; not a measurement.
{"material": "amorphous SiO₂/largely crystalline HfO₂ with an oxide layer of 50% B and 50% Ce", "family": "dipole layers between amorphous silica and largely crystalline hafnia", "design": {"dopant": "B", "codopant": "Ce", "share": 50}, "added_cations_1e14_per_cm2": {"B": 3.63, "Ce": 3.63}, "method": "Learned potentials made this structure. NEP89 quenched the two films, and PET-MAD relaxed them, and then, with every mass set to 25 u, melted the middle of the stack at 5000 K, held it at 3200 K for 4.5 ps, cooled it to 1400 K in 9 ps and then to 100 K, and relaxed it. r²SCAN at 500 eV (PAW, Γ point, dipole correction) then relaxed it for up to 12 steps, towards 0.12 eV/Å. Atoms tagged 0 stayed where the potentials put them, and those tagged 2 moved as one body. The undoped stacks' and crystalline oxides' values were calculated beforehand in the DFT code, with the same PAW files. A threshold shift is the vacuum step of a blank, which is the same stack with a layer of HfO₂, less this stack's.", "check_against_measurements": "This method missed its check: for six elements, differences between mean shifts were 0.32 V off, where 0.25 was allowed and predicting no change gives 0.44. That supports a large change's direction, and not its size. The other quantities are unchecked. No measured shift was compared for B. No measured shift was compared for Ce.", "limits": "There is no silicon channel, gate metal or fixed charge, and the layer was put at the interface by hand. The potentials have no explicit long-range electrostatics. PET-MAD's energies favour large dipoles more than r²SCAN's do, so it probably exaggerates differences between layers. The slab's free faces can set its gap. The melt's height is fixed by an assumed volume for each oxide, which the added thickness mostly repeats.", "note": "This is one small glass. Its step scatters from glass to glass by 0.6 to 1.2 V, depending on the layer, so only the mean of many is a prediction. A state's shares are as the DFT code divides it among the atoms, and another division would give other shares.", "zero_of_the_shifts": "The blank only adds HfO₂ to HfO₂, which should shift nothing, yet its vacuum step lies 0.26 ± 0.05 V from that of the stack with no layer, for an unknown cause. So the zero of these shifts is unsure by about that much, and those from the blank were mostly more negative than the measured ones.", "threshold_shift_of_all_cells_V": {"mean": -0.518, "standard_error": 0.064, "cells": 124, "mean_from_the_stack_with_no_layer": -0.257}, "r2SCAN": {"vacuum_step_hafnia_less_silica_eV": -2.29, "slab_gap_eV": 1.464, "highest_filled_state_shares": {"Si": 0.04, "O": 0.95, "Hf": 0.0, "B": 0.0, "Ce": 0.01}, "lowest_empty_state_shares": {"Si": 0.0, "O": 0.04, "Hf": 0.0, "B": 0.0, "Ce": 0.95}, "threshold_shift_V": 1.042, "largest_force_left_eV_per_angstrom": 0.109, "dopants": {"B": {"effective_coordination_number": 3.2, "oxygen_bond_angstrom": 1.396, "share_of_its_oxygens_on_Si": 0.08, "share_of_its_oxygens_on_Hf": 0.67}, "Ce": {"effective_coordination_number": 5.16, "oxygen_bond_angstrom": 2.235, "share_of_its_oxygens_on_Si": 0.17, "share_of_its_oxygens_on_Hf": 0.56}}, "Si_O_Si_bridges": 46, "oxygens_on_one_Si": 5, "O_O_bonds": 0}, "structure_from_the_learned_potentials": {"cell_angstrom": [10.5, 10.5, 29.0], "elements": "Si O O O O O O Si O Si O O Si O Si Si O O O O O O O Si O Si Si Si O Si O O Si O Si O O O Si Si O O O O O O Si Si O O O O O O Si Si O O O O O Si Si O O O O Si O Si O Si Hf O O Hf O O Hf Hf Hf O O Hf O O Hf O O O O O O Hf Hf O O Hf O O O O O O O O Hf O O Hf O O Hf Hf O O Hf O O O O O O Hf O Hf O O O Hf O O O Hf Hf Hf Hf O O O O O Hf Hf O O O O O O B B O Ce Ce B O B O O Ce Ce O O O O", "tags": "1110101010101110100110010101011000111110100101100001110011010011010000012111122211122211212122121112111211122212212212112221211112122121212122221111111111111111111111", "positions_angstrom": [[7.46, 4.262, 11.995], [4.501, 8.777, 15.352], [0.662, 5.874, 13.558], [4.388, 4.452, 6.078], [2.856, 7.08, 11.654], [7.135, 4.186, 6.011], [2.261, 2.137, 11.795], [8.097, 5.47, 6.387], [7.151, 0.12, 11.804], [2.338, 1.19, 5.822], [6.462, 1.53, 9.772], [5.652, 2.505, 7.456], [5.278, 7.253, 9.62], [6.894, 6.833, 9.796], [10.156, 5.272, 12.449], [0.326, 8.301, 8.448], [9.061, 8.911, 12.232], [5.387, 7.601, 8.056], [7.51, 8.94, 6.989], [9.056, 0.791, 13.549], [7.03, 2.705, 12.128], [2.685, 3.723, 7.79], [7.8, 0.941, 7.58], [1.488, 3.313, 10.984], [9.202, 10.196, 5.434], [6.35, 1.434, 11.378], [0.176, 9.542, 5.765], [3.496, 5.609, 11.321], [9.549, 5.746, 5.686], [3.339, 1.148, 11.048], [9.832, 6.486, 11.422], [5.148, 8.707, 5.794], [6.307, 1.23, 8.227], [0.181, 9.492, 7.379], [2.586, 8.568, 10.66], [6.316, 5.201, 12.631], [9.742, 8.362, 9.648], [4.646, 5.857, 10.246], [7.303, 5.384, 9.127], [5.132, 10.328, 6.05], [8.736, 4.621, 12.948], [1.743, 5.409, 5.85], [5.978, 4.854, 8.292], [2.48, 4.559, 10.68], [0.517, 6.892, 7.657], [3.432, 1.728, 9.508], [5.192, 5.244, 13.781], [0.481, 6.482, 6.083], [0.49, 7.967, 5.298], [2.345, 2.781, 5.365], [3.814, 0.568, 5.505], [4.287, 8.388, 10.195], [1.816, 8.43, 9.203], [0.25, 3.92, 11.77], [2.765, 4.144, 6.22], [6.256, 7.944, 6.725], [7.73, 4.483, 10.409], [2.171, 6.892, 18.028], [8.501, 5.274, 7.962], [4.782, 1.361, 11.752], [6.557, 0.323, 5.387], [7.849, 10.387, 6.318], [8.158, 10.057, 12.933], [1.069, 8.547, 11.618], [1.267, 0.123, 5.193], [1.04, 2.693, 9.54], [5.297, 0.058, 7.676], [2.272, 2.344, 8.536], [1.971, 1.234, 7.406], [5.749, 4.013, 6.902], [7.004, 6.656, 6.107], [10.064, 8.101, 11.247], [9.956, 2.189, 23.372], [4.563, 0.525, 19.846], [7.066, 3.856, 20.168], [0.847, 5.649, 19.553], [8.522, 0.464, 16.369], [3.558, 3.938, 23.798], [2.116, 7.436, 22.277], [4.707, 5.686, 23.365], [5.744, 5.535, 19.63], [6.82, 9.537, 18.046], [4.093, 6.461, 19.357], [9.954, 5.688, 23.38], [5.956, 5.687, 21.78], [5.998, 0.436, 23.746], [0.597, 2.261, 19.689], [1.89, 1.957, 18.106], [8.806, 7.439, 23.807], [4.932, 6.785, 14.285], [8.81, 0.445, 23.807], [1.889, 0.426, 20.162], [8.807, 3.937, 23.802], [4.705, 9.184, 23.37], [8.425, 0.536, 18.513], [0.706, 9.182, 21.795], [7.052, 2.149, 18.158], [1.499, 2.98, 16.418], [3.262, 2.908, 15.747], [0.749, 3.94, 23.745], [0.448, 1.368, 15.651], [6.732, 7.438, 19.982], [9.888, 0.47, 19.945], [3.234, 9.185, 21.983], [9.423, 5.277, 17.153], [4.923, 3.662, 18.594], [0.399, 9.142, 19.627], [8.485, 2.19, 21.983], [0.75, 0.438, 23.745], [7.371, 7.438, 22.273], [1.862, 3.904, 20.21], [3.558, 7.436, 23.797], [9.957, 9.188, 23.382], [8.325, 3.871, 18.405], [8.484, 9.19, 21.996], [3.23, 5.687, 21.982], [5.108, 2.887, 16.425], [0.713, 2.187, 21.789], [6.282, 1.694, 15.321], [7.101, 0.429, 20.156], [0.704, 5.691, 21.793], [3.237, 2.185, 21.988], [5.999, 3.943, 23.745], [5.737, 2.163, 19.676], [3.559, 0.434, 23.801], [5.716, 9.24, 19.691], [4.517, 0.983, 17.23], [2.055, 7.566, 20.158], [7.03, 5.483, 18.124], [7.372, 0.44, 22.279], [9.42, 9.287, 18.167], [8.483, 5.69, 21.992], [5.998, 7.433, 23.741], [9.067, 1.929, 15.15], [7.369, 3.94, 22.273], [3.058, 0.226, 18.454], [4.705, 2.187, 23.378], [1.447, 9.587, 17.919], [5.959, 2.193, 21.795], [7.273, 9.502, 14.165], [0.748, 7.439, 23.755], [5.959, 9.183, 21.788], [2.12, 3.936, 22.272], [2.121, 0.436, 22.274], [1.494, 8.822, 14.761], [1.531, 4.743, 17.604], [5.426, 4.329, 15.054], [8.167, 3.6, 16.164], [9.888, 4.202, 19.664], [2.859, 10.134, 11.131], [5.305, 7.66, 15.302], [9.325, 4.376, 16.14], [3.834, 8.739, 18.862], [8.181, 7.379, 17.604], [2.314, 7.139, 13.989], [3.112, 7.438, 19.079], [2.573, 5.97, 15.822], [2.158, 5.879, 17.08], [3.815, 5.074, 12.858], [10.05, 7.211, 19.434], [6.136, 10.166, 15.842], [0.072, 9.565, 16.072], [6.393, 7.573, 16.111], [9.651, 2.241, 18.149], [10.325, 3.819, 15.387], [9.39, 7.842, 16.011]]}, "structure_after_r2SCAN": {"cell_angstrom": [10.5, 10.5, 29.0], "elements": "Si O O O O O O Si O Si O O Si O Si Si O O O O O O O Si O Si Si Si O Si O O Si O Si O O O Si Si O O O O O O Si Si O O O O O O Si Si O O O O O Si Si O O O O Si O Si O Si Hf O O Hf O O Hf Hf Hf O O Hf O O Hf O O O O O O Hf Hf O O Hf O O O O O O O O Hf O O Hf O O Hf Hf O O Hf O O O O O O Hf O Hf O O O Hf O O O Hf Hf Hf Hf O O O O O Hf Hf O O O O O O B B O Ce Ce B O B O O Ce Ce O O O O", "tags": "1110101010101110100110010101011000111110100101100001110011010011010000012111122211122211212122121112111211122212212212112221211112122121212122221111111111111111111111", "positions_angstrom": [[7.372, 4.124, 11.916], [4.092, 8.495, 15.06], [0.523, 5.788, 13.493], [4.388, 4.452, 6.078], [2.743, 7.053, 11.576], [7.135, 4.186, 6.011], [2.201, 2.168, 11.771], [8.097, 5.47, 6.387], [6.975, -0.072, 11.635], [2.338, 1.19, 5.822], [6.402, 1.559, 9.771], [5.652, 2.505, 7.456], [5.202, 7.202, 9.597], [6.795, 6.737, 9.876], [10.035, 5.188, 12.374], [0.326, 8.301, 8.448], [8.866, 8.652, 12.166], [5.387, 7.601, 8.056], [7.51, 8.94, 6.989], [8.753, 0.45, 13.502], [7.106, 2.525, 12.149], [2.685, 3.723, 7.79], [7.8, 0.941, 7.58], [1.335, 3.265, 10.926], [9.202, 10.196, 5.434], [6.288, 1.344, 11.352], [0.176, 9.542, 5.765], [3.283, 5.566, 11.148], [9.549, 5.746, 5.686], [3.28, 1.153, 11.062], [9.838, 6.366, 11.274], [5.148, 8.707, 5.794], [6.307, 1.23, 8.227], [0.181, 9.492, 7.379], [2.552, 8.568, 10.656], [6.081, 4.913, 12.45], [9.705, 8.334, 9.611], [4.434, 5.815, 10.079], [7.293, 5.349, 9.124], [5.132, 10.328, 6.05], [8.562, 4.673, 12.876], [1.743, 5.409, 5.85], [5.978, 4.854, 8.292], [2.174, 4.603, 10.532], [0.517, 6.892, 7.657], [3.412, 1.732, 9.534], [4.924, 5.016, 13.552], [0.481, 6.482, 6.083], [0.49, 7.967, 5.298], [2.345, 2.781, 5.365], [3.814, 0.568, 5.505], [4.26, 8.362, 10.227], [1.796, 8.453, 9.208], [0.074, 3.771, 11.765], [2.765, 4.144, 6.22], [6.256, 7.944, 6.725], [7.683, 4.352, 10.349], [1.718, 6.687, 17.765], [8.501, 5.274, 7.962], [4.729, 1.355, 11.786], [6.557, 0.323, 5.387], [7.849, 10.387, 6.318], [7.877, 9.761, 12.79], [0.964, 8.519, 11.628], [1.267, 0.123, 5.193], [0.973, 2.598, 9.489], [5.297, 0.058, 7.676], [2.272, 2.344, 8.536], [1.971, 1.234, 7.406], [5.749, 4.013, 6.902], [7.004, 6.656, 6.107], [9.996, 7.997, 11.19], [9.49, 1.998, 23.082], [4.114, 0.352, 19.5], [6.602, 3.673, 19.88], [0.408, 5.443, 19.23], [8.077, 0.255, 16.15], [3.092, 3.747, 23.508], [1.649, 7.246, 21.987], [4.24, 5.496, 23.074], [5.31, 5.374, 19.344], [6.365, 9.375, 17.782], [3.647, 6.27, 19.071], [9.488, 5.498, 23.09], [5.49, 5.496, 21.49], [5.532, 0.245, 23.456], [0.163, 2.057, 19.389], [1.468, 1.777, 17.8], [8.34, 7.249, 23.517], [4.746, 6.567, 14.019], [8.343, 0.254, 23.516], [1.458, 0.238, 19.86], [8.341, 3.746, 23.512], [4.238, 8.993, 23.08], [7.984, 0.331, 18.26], [0.239, 8.991, 21.505], [6.612, 1.952, 17.873], [1.108, 2.78, 16.09], [2.88, 2.679, 15.44], [0.283, 3.749, 23.455], [-0.024, 1.193, 15.443], [6.267, 7.256, 19.7], [9.45, 0.272, 19.678], [2.767, 8.994, 21.693], [9.06, 5.119, 16.93], [4.5, 3.438, 18.252], [-0.036, 8.948, 19.331], [8.019, 1.999, 21.693], [0.283, 0.248, 23.455], [6.905, 7.248, 21.983], [1.417, 3.712, 19.91], [3.091, 7.246, 23.507], [9.49, 8.997, 23.092], [7.882, 3.686, 18.139], [8.018, 9.0, 21.706], [2.764, 5.496, 21.691], [4.719, 2.667, 16.156], [0.246, 1.997, 21.499], [6.025, 1.52, 15.071], [6.639, 0.251, 19.884], [0.238, 5.501, 21.503], [2.77, 1.995, 21.698], [5.532, 3.753, 23.455], [5.301, 1.976, 19.398], [3.092, 0.244, 23.511], [5.249, 9.054, 19.398], [4.094, 0.711, 16.84], [1.622, 7.387, 19.871], [6.628, 5.316, 17.874], [6.906, 0.249, 21.988], [8.977, 9.084, 17.899], [8.017, 5.499, 21.702], [5.531, 7.242, 23.451], [8.55, 1.764, 14.955], [6.903, 3.749, 21.983], [2.606, 0.04, 18.127], [4.238, 1.996, 23.087], [0.995, 9.413, 17.627], [5.492, 2.002, 21.504], [6.882, 9.21, 13.938], [0.282, 7.248, 23.465], [5.493, 8.992, 21.498], [1.654, 3.746, 21.982], [1.655, 0.245, 21.984], [1.184, 8.709, 14.678], [1.166, 4.534, 17.265], [5.078, 4.116, 14.845], [7.738, 3.5, 15.944], [9.457, 4.0, 19.374], [2.804, 10.127, 11.176], [4.974, 7.435, 15.061], [8.931, 4.229, 15.906], [3.385, 8.549, 18.562], [7.804, 7.187, 17.332], [2.176, 7.104, 13.875], [2.668, 7.25, 18.793], [2.439, 5.81, 15.644], [1.843, 5.671, 16.818], [3.57, 4.898, 12.632], [9.616, 7.01, 19.166], [5.737, 9.971, 15.586], [-0.396, 9.435, 15.743], [5.994, 7.4, 15.945], [9.196, 2.038, 17.882], [9.892, 3.628, 15.145], [8.941, 7.675, 15.71]]}, "run_times": ["melt and quench of 2 cells with the learned potential PET-MAD, 64 runs (166 atoms): 3,548 to 6,232 s each on 4 vCPUs (AMD EPYC, Intel Xeon).", "r²SCAN relaxation, 127 runs (166 atoms): 503 to 9,206 s each on 16 vCPUs (AMD EPYC, Intel Xeon).", "HSE06 single point, 4 runs (166 atoms): 653 to 1,732 s each on 16 vCPUs (AMD EPYC, Intel Xeon)."]}